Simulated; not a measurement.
{"formula": "BaCaFe4O8", "space_group": "P-31m", "property": "surface energy and band edges", "of": {"face": "(0 0 0 1)", "termination": "half a plane of BaO2, with 2 Fe at 1.85 Å beneath it as cut"}, "method": {"name": "r²SCAN+U (U = 2.5 eV on Fe) on a slab", "program": "dft", "known_error": "Magnets with a gap are untested, and on ten faces of other crystals ionisation energies were on average 0.8 eV too low in r²SCAN and 0.4 eV off in HSE06, and up to 1.7 and 1.1 too low. No slab in those tests had a U."}, "notes": ["The slab was started in the crystal's magnetic order, and no other was tried at the face.", "The band edges are the crystal's own, and leave out the face's states in the gap.", "The moments are sizes, for each element's outermost atoms, however deep those lie. Each is within a sphere whose radius is about 0.4 of its atom's shortest bond, so a change in that bond at the face changes the value by that alone.", "The cut leaves half of one plane on each side, and a face that ends in a whole plane can have very different values.", "The cut breaks 23.6 Ba–O (2.95 to 3.13 Å) and 7.9 Fe–O (1.85 Å) bonds per nm², for the two new faces together.", "With a U, the d or f electrons at a face may have several states, and no other was sought.", "The slab is bare and stoichiometric. A learned potential (PET-OMat) chose its cut and starting positions, from which r²SCAN+U relaxed it, with its middle held. A reconstruction may have been missed.", "The remaining notes are on the crystal's structure and ground state.", "In our tests on oxides, the gap in r²SCAN with a U missed measured ones by 0.5 eV on average, and was about as often too wide as too narrow.", "r²SCAN+U can choose the wrong magnetic order, or give one to a crystal that really has none."], "caution": "Some of these results are doubtful; see the notes after them.", "structure": {"cell": {"a": 5.421, "c": 7.698}, "sites": [["Ba", "1a", 0, 0, 0], ["Ca", "1b", 0, 0, 0.5], ["Fe", "4h", "1/3", "2/3", 0.2402], ["O", "2c", "1/3", "2/3", 0], ["O", "6k", 0.3319, 0, 0.3029]], "relaxed_in": "r²SCAN+U (U = 2.5 eV on Fe)", "starting_structure": "a measured one from the Crystallography Open Database", "slab": {"atoms": 84, "thickness_A": 23.1, "surface_cell": {"a": 5.42, "b": 9.39, "gamma": 90.0}}}, "values": {"surface_energy_J_per_m2": 1.31, "ionisation_energy_eV": 5.7, "electron_affinity_eV": 2.05, "gap_at_face_eV": 1.35, "filled_surface_states_above_valence_top_eV": 1.02, "empty_surface_states_below_conduction_bottom_eV": 1.28, "tensile_surface_stress_averaged_over_directions_N_per_m": 1.0, "outer_atoms_move_out_from_slab_middle_A": {"Ba": -0.16, "O": {"least": -0.58, "greatest": -0.09}}, "moment_within_spheres_of_topmost_atoms_μB": {"Fe": 3.64}, "their_moment_within_spheres_in_the_crystal_μB": {"Fe": 3.65}}, "ground_state": {"method": "r²SCAN+U", "program": "dft", "energy_above_hull_meV_per_atom": 0, "magnetic_order": "antiferromagnetic"}, "notes_on_the_results": {"notes": ["Relaxing forms new Fe–O bonds of 1.92 Å in place of severed ones.", "It moves O atoms by up to 1.7 Å, so the values are of a face that has rearranged, and may no longer end as it was cut.", "A calculation of the band edges in HSE06 failed.", "Another cut of this face gives 0.99 J/m²."]}, "run_times": {"this_property": ["The learned potential PET-OMat, first guess at the structure, which DFT may not use (14 atoms): 10 s on 4 vCPUs (AMD EPYC).", "The learned potential PET-OMat, screening and relaxations of candidate slabs, 4 runs: from 2.5 min (at most 96 atoms, 1 face) to 7.2 min (at most 200 atoms, 1 face) on 16 vCPUs, summing to 18 min.", "r²SCAN+U relaxation in a fixed cell, 8 runs (spin-polarised, cell with vacuum): from 55 s (56 atoms, 6 k-points, 6 steps) to 7.6 min (140 atoms, 6 k-points, 6 steps) on 16 vCPUs (AMD EPYC), summing to 21 min.", "r²SCAN+U single point, 16 runs (spin-polarised): from 15 s (28 atoms, 36 k-points) to 3.6 min (140 atoms, 6 k-points, cell with vacuum) on 16 vCPUs (AMD EPYC), summing to 22 min.", "r²SCAN+U single point with band energies, 4 runs (spin-polarised, cell with vacuum): from 3.4 min (84 atoms, 12 k-points, bands at 22 k-points) to 11 min (140 atoms, 6 k-points, bands at 17 k-points) on 16 vCPUs (AMD EPYC), summing to 22 min.", "r²SCAN+U single point with band energies, 2 runs (14 atoms, bands at 1 k-point, spin-polarised): 11 s (48 k-points) and 14 s (24 k-points) on 4 vCPUs (AMD EPYC).", "HSE06 single point (14 atoms, 24 k-points, spin-polarised): 17 s on 16 vCPUs (AMD EPYC).", "HSE06 single point, unfinished, 3 runs (56 atoms, 6 k-points, spin-polarised, cell with vacuum): 5.0 h each on 16 vCPUs (AMD EPYC), summing to 15 h.", "HSE06 single point, unfinished (84 atoms, 4 k-points, spin-polarised, cell with vacuum): 5.0 h on 32 vCPUs (AMD EPYC).", "Together these used 422 vCPU-hours.", "These runs were for 4 cuts of its faces together."]}}